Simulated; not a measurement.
{"formula": "Y8Pt", "space_group": "P-62m", "property": "magnetic moments under pressure", "method": {"name": "r²SCAN, from cells of slightly less and more volume with the shape and atoms relaxed, at 0 K", "program": "dft", "known_error": "In our tests of r²SCAN on three strongly magnetic metals, the net moment's fall with pressure was within 12% of the measured one in two of them, but three times too small in YFe₂, and in 29 crystals whose d ln m/d ln V was 1 or more, another meta-GGA found no magnetic order in half, and typically differed by a factor of two in the rest."}, "notes": ["The values leave out spin–orbit coupling."], "caution": "Some of these results are doubtful; see the notes after them.", "structure": {"cell": {"a": 9.21, "c": 3.731}, "sites": [["Y", "2c", "1/3", "2/3", 0], ["Y", "3f", 0.2405, 0, 0], ["Y", "3g", 0.6087, 0, 0.5], ["Pt", "1b", 0, 0, 0.5]], "relaxed_in": "r²SCAN", "starting_structure": "a calculated one from the Open Quantum Materials Database"}, "values": {"log_moment_slope_with_log_volume": 2.92, "hydrostatic_bulk_modulus_GPa": 46.1}, "ground_state": {"method": "r²SCAN", "program": "dft", "energy_above_hull_meV_per_atom": 37, "magnetic_order": "ferromagnetic", "kind_of_order_is_decided_in_this_method": false}, "notes_on_the_results": {"notes": ["With 2% less and more volume (steps of 0.02 in ln V), and the shape and atoms relaxed, in the same magnetic order, the pressure changes by +0.95 and −0.89 GPa, which is a bulk modulus of 46.1 GPa. Each 1% of volume changes a by 0.36% and c by 0.27%.", "The integral of the spin density's size, which is 0.15 μB per atom, changes by −5.62% when squeezed and by +6.06% when stretched, so d ln m/d ln V is 2.92. The net moment changes by −0.047 and +0.044 μB per formula unit.", "Its elastic constants didn't settle whether the structure is mechanically stable, and these results are for it with its symmetry kept.", "The remaining notes are on the crystal's structure and ground state.", "The magnetic order is undecided, since the lowest states are too close to rank with confidence. DFT often gives a metal weak moments that the real one lacks, so this one's may not be real.", "Spin–orbit coupling takes the ground state's density of states at the Fermi level from 0.95 to 1.16 per eV per atom. So large a change may come from a sharp peak, and is then unreliable."]}, "run_times": {"this_property": ["r²SCAN relaxation in a fixed cell, 5 runs (9 atoms, 468 k-points, spin-polarised): from 37 s (2 steps) to 78 s (4 steps) on 16 vCPUs (AMD EPYC), summing to 4.7 min."]}}